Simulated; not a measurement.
{"formula": "Sr2CaWO6", "space_group": "P2_1/c", "property": "point defect", "of": {"defect": "interstitial H"}, "method": {"name": "HSE06 supercell at one k-point, with the atoms held where r²SCAN left them after a search in PBEsol, and corrected for its size", "program": "VASP 6.6.1, with our DFT code for the band gap and the permittivities, and pydefect 0.10.1 for the correction"}, "notes": ["Charges from +1 to −1 were calculated, in a supercell of 80 atoms whose images lie 11.5 Å apart. There, at one mean-value k-point, away from Γ, VASP relaxed eleven defect structures with PBEsol, and then, with r²SCAN, the best at each charge that the defect held. A relaxation stops, often at its first step in the second functional, once it is predicted to gain under 4 meV more in the first or 8 meV in the second, and that gain is counted. One that runs out of steps may have up to 50 meV left. The size correction (after Kumagai and Oba) uses a static permittivity of 19 to 21 by axis.", "Only its likeliest places were calculated, so a lower one may have been missed. Only the nearest neighbours are listed, so longer bonds may be left out.", "In such a compound of W, HSE06's gap may be too wide as well as too narrow, and the levels' depths err with it.", "The remaining notes are on the crystal's structure and ground state.", "In a wide-gap oxide of Ti, V, Nb, Ta, Mo or W, the gap in r²SCAN is typically 0 to 15% below the measured edge of absorption, by our tests."], "caution": "Some of these results are doubtful; see the notes after them.", "values": {"host_band_gap_eV": 4.63, "stable_charges": [1, 0], "further_charges_may_be_stable": true, "transition_levels": [{"charges": "+1/0", "above_valence_band_eV": null, "below_conduction_band_eV": null}]}, "structure": {"cell": {"a": 5.759, "b": 5.876, "c": 10.026, "beta": 125.22}, "sites": [["Sr", "4e", 0.2391, 0.0426, 0.7485], ["Ca", "2a", 0, 0, 0], ["W", "2d", 0.5, 0, 0.5], ["O", "4e", 0.1918, 0.1874, 0.4602], ["O", "4e", 0.2691, 0.7325, 0.4524], ["O", "4e", 0.3557, 0.0271, 0.2733]], "relaxed_in": "r²SCAN", "starting_structure": "a measured one from the Crystallography Open Database"}, "ground_state": {"method": "r²SCAN", "program": "our DFT code", "energy_above_hull_meV_per_atom": 0, "magnetic_order": "none"}, "notes_on_the_results": {"notes": ["VASP then ran HSE06 on three of the defect's structures and on the perfect cell, with the atoms held. Those are the states that were stable in r²SCAN or might become so, and the hybrid hasn't tested any other charge. The valence-band top is the perfect cell's highest level, moved by r²SCAN's step from its k-point to the true top, and the gap of 4.6 eV is HSE06's by our DFT code. These values leave out spin–orbit coupling, which narrows the ground state's gap by 0.04 eV.", "As the Fermi level rises through the gap, the defect's charge goes from +1 to 0. (+1/0) isn't settled: at a charge of 0, the study in r²SCAN, with self-interaction taken out, traps its electron, and the hybrid binds it less than that study does, and by under 0.6 eV if at all, on a structure from that study. Whatever that state's energy, the charges +1 and −1 cross 4.40 eV above the valence-band top and 0.22 eV below the conduction-band bottom, so the donor level is at least that deep. It isn't known whether the defect can turn negative.", "Counting from the valence-band top, the study from r²SCAN's energies, in the same gap, has (+1/0) at 3.79 eV. That study's energy at a charge of 0 isn't plain r²SCAN's, whose self-interaction tends to spread a carrier. The trapped electron's energy is taken from its orbital, as calculated in the same structure without that carrier.", "At a charge of +1, it has 1 O at 0.98 Å.", "With self-interaction taken out, the study in r²SCAN traps an electron 0.84 eV from the conduction-band bottom, at a charge of 0. Methods can differ by half an eV or more on such a carrier, even on one structure.", "These further numbers aren't settled. A state at a charge of 0 isn't counted, since a carrier is bound less than in r²SCAN with its self-interaction taken out. If it is counted, then by HSE06's own states, at +1, 0 and −1, (+1/0) lies 0.48 eV below the conduction-band bottom.", "No starting structure put a second electron into the first one's distortion, so a state with two may lie lower than any here, which would deepen its level or add one."], "on_the_method": {"known_error": "This sort of defect wasn't checked systematically, but donors' levels deeper than 0.1 eV were 0.3 eV from measured ones on average, and anion vacancies' 0.5 eV."}}, "run_times": {"this_property": ["Our DFT code, r²SCAN single point (20 atoms, 36 k-points): 10 s on 4 vCPUs (Intel Xeon).", "Our DFT code, HSE06 single point with band energies (20 atoms, 24 k-points, bands at 5 k-points): 2.0 min on 16 vCPUs (AMD EPYC).", "Our DFT code, r²SCAN single point with band energies (20 atoms, 64 k-points, bands at 4 k-points): 17 s on 4 vCPUs (AMD EPYC).", "Our DFT code, r²SCAN DFPT Γ-point phonons, permittivity and Born charges with their ground state (20 atoms, 36 k-points, further k-points of its own for the field's response): 57 s on 16 vCPUs (AMD EPYC).", "pydefect, finite-size charge corrections, 16 runs: 2 to 3 s each on 4 vCPUs (AMD EPYC), summing to 37 s.", "Its runs, timed or not, include those on the perfect crystal, and the semilocal search for the defect's structures."]}}